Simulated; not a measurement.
{"material": "amorphous Si₆₇C₃₃ at 2.352 g/cm³", "family": "covalent amorphous films", "design": {"base": "Si", "second": "C", "second_percent": 33, "third": null, "third_percent": 0, "fourth": null, "fourth_percent": 0, "packing": 95}, "nominal_atomic_percent": {"C": 33.0, "Si": 67.0}, "method": "One cell of this glass, which learned potentials quenched from the melt and DFT then relaxed. One cell's values scatter about the glass's. Springs hindered gas molecules from forming while it was hot, and where there is Si they also hinder any O from bonding to C or H. The density is an input. So fast a quench leaves far more dangling bonds than a real film has, and the composition may really crystallise or unmix. VASP then calculated the cells in r²SCAN+rVV10 at one k-point, without spin. A cell counts as relaxed if no force is over 0.15 eV/Å. A learned potential proposes how the ions follow a strain or a field, and directions in which it slides are pinned. That can leave one cell's modulus a fifth too high. The moduli are Voigt's averages, an upper bound. Neighbours are counted within 0.4 Å of the sum of their covalent radii but not across four-membered rings, and their means are over the atoms other than hydrogen. The mean bond length averages each kind of bond's median, and leaves out bonds to hydrogen. The formation energy is from the elements' crystals and molecules, whose runs had their own cutoff and k-meshes, with no correction. The electrons' responses are plain r²SCAN's. The spectrum is of independent electrons on a finer mesh, with the empty bands raised by HSE06's shift. The index is at 633 nm, from ε∞ in a finite field, with that spectrum's dispersion. A defect's absorption can pull a cell's index below √ε∞.", "check_against_measurements": {"summary": "Against measurements on deposited films, at their measured densities, this method's mean error, and its root-mean-square error in a change, were: Young's modulus 15% high and 31% (9 cases, and 4 with no value); index 31% high and 76% (10 cases, and 7 with no value); dielectric constant κ 4% low and 23% (13 cases, and 1 with no value). Over amorphous materials of all sorts, they were 1% high and 2% for 50 bond lengths, and 1% high and 13% for 53 coordination numbers. The index did no better than predicting no change. No formation energy or thermal conductivity was compared.", "properties": {"Young's modulus": {"bar": "missed, with an error in a change of 31%, against a bar of 22% and 143% for predicting no change", "least_change_taken_as_resolved": "37%"}, "dielectric constant κ": {"bar": "missed, with an error in a change of 23%, against a bar of 15% and 40% for predicting no change", "least_change_taken_as_resolved": "27%"}, "mean bond length": {"bar": "missed, with an error in a change of 2.7% among films, against a bar of 2% and 22% for predicting no change", "least_change_taken_as_resolved": "4%"}, "mean coordination number": {"bar": "missed, with an error in a change of 13% (15% among films), against a bar of 10% and 69% for predicting no change", "least_change_taken_as_resolved": "17%"}}, "failed": {"refractive index": "an error in a change of 76%, against a bar of 3.5% and 18% for predicting no change"}}, "atoms_in_the_cell": {"C": 33, "Si": 67}, "density_g_per_cm3": 2.352, "youngs_modulus_gpa": 136.526, "mean_coordination": 3.8, "mean_bond_length_angstrom": 2.076, "formation_energy_ev_per_atom": 0.282, "pressure_gpa": -6.91, "bulk_modulus_gpa": 67.68, "shear_modulus_gpa": 58.655, "hse06_gap_between_levels_at_gamma_ev": 0.108, "failures": ["It gave no response to a field. Its gap in r²SCAN is under 0.25 eV, which is too narrow for a finite field."], "structure_from_the_learned_potential": {"cubic_cell_side_angstrom": 11.716, "positions_angstrom": {"C": [[6.797, 6.506, 7.922], [0.252, 3.366, 7.598], [9.276, 11.516, 4.192], [1.885, 4.186, 10.485], [5.552, 9.13, 8.342], [1.1, 6.282, 8.146], [3.3, 10.772, 9.683], [4.015, 2.13, 10.014], [2.52, 1.0, 7.511], [5.746, 0.502, 8.206], [5.144, 5.116, 5.659], [3.188, 4.116, 7.683], [4.721, 5.304, 10.281], [7.749, 4.693, 10.251], [7.504, 1.638, 5.891], [6.094, 3.522, 8.024], [4.559, 2.151, 5.626], [11.196, 8.972, 4.663], [9.053, 2.87, 8.096], [9.797, 5.779, 8.055], [7.194, 10.388, 6.183], [10.652, 4.011, 10.525], [4.091, 9.512, 3.166], [8.527, 7.571, 5.621], [6.771, 6.2, 3.371], [9.606, 7.292, 2.716], [5.88, 11.622, 3.777], [8.088, 4.604, 5.773], [0.871, 1.416, 10.128], [7.273, 9.246, 3.221], [4.09, 10.786, 6.128], [11.001, 5.59, 5.111], [5.48, 8.056, 5.423]], "Si": [[2.197, 7.132, 5.136], [9.137, 1.704, 4.863], [7.228, 8.211, 8.712], [6.591, 4.805, 4.598], [4.898, 6.032, 2.673], [2.604, 0.856, 9.389], [0.773, 5.771, 3.814], [6.059, 1.613, 4.584], [11.339, 7.032, 1.959], [7.557, 8.259, 11.349], [0.857, 8.942, 5.964], [0.438, 8.08, 8.189], [9.29, 0.968, 8.45], [5.384, 5.245, 0.398], [5.52, 9.604, 6.496], [11.431, 5.258, 7.153], [4.012, 1.966, 0.224], [4.31, 0.767, 6.897], [5.84, 9.924, 11.671], [7.476, 10.759, 4.359], [1.954, 2.79, 6.957], [0.2, 9.407, 2.927], [5.977, 3.018, 1.039], [7.345, 0.256, 7.176], [2.313, 9.556, 8.599], [10.151, 10.324, 5.443], [5.779, 2.078, 9.229], [1.045, 1.352, 0.337], [3.502, 9.706, 11.296], [7.635, 3.191, 6.951], [4.196, 11.018, 4.327], [5.757, 10.17, 2.452], [2.27, 10.843, 6.721], [8.487, 9.138, 6.729], [2.902, 2.592, 4.727], [4.755, 3.728, 6.716], [4.025, 7.962, 8.379], [2.689, 4.347, 3.011], [7.41, 2.892, 10.903], [10.028, 10.87, 2.501], [2.465, 10.462, 2.851], [9.474, 4.429, 4.49], [8.338, 6.112, 6.844], [10.555, 0.77, 0.854], [2.802, 11.59, 0.87], [2.182, 3.437, 0.636], [7.029, 7.76, 4.378], [9.715, 2.535, 11.338], [3.594, 6.944, 10.371], [10.128, 7.222, 9.289], [4.141, 7.872, 4.057], [6.306, 5.097, 9.116], [5.181, 10.712, 9.316], [9.309, 4.352, 9.228], [2.686, 5.92, 7.167], [5.373, 6.621, 6.608], [11.043, 5.924, 11.195], [7.625, 5.856, 0.09], [10.109, 7.352, 4.596], [8.68, 8.868, 2.001], [7.021, 3.015, 3.119], [8.428, 5.777, 2.507], [1.429, 5.963, 10.086], [10.482, 2.305, 6.986], [3.495, 3.939, 9.617], [10.827, 0.599, 10.221], [0.472, 3.23, 9.671]]}}, "structure_relaxed_by_dft": {"cubic_cell_side_angstrom": 11.716, "positions_angstrom": {"C": [[6.794, 6.514, 7.919], [0.24, 3.353, 7.606], [9.291, 11.548, 4.209], [1.852, 4.171, 10.478], [5.558, 9.133, 8.338], [1.072, 6.266, 8.126], [3.296, 10.759, 9.692], [3.997, 2.127, 10.002], [2.531, 0.997, 7.504], [5.744, 0.502, 8.206], [5.119, 5.134, 5.639], [3.183, 4.133, 7.69], [4.7, 5.31, 10.291], [7.731, 4.682, 10.254], [7.513, 1.64, 5.912], [6.075, 3.531, 8.017], [4.575, 2.149, 5.622], [11.204, 8.95, 4.674], [9.032, 2.891, 8.098], [9.786, 5.787, 8.047], [7.215, 10.398, 6.197], [10.621, 3.953, 10.509], [4.094, 9.517, 3.142], [8.53, 7.576, 5.616], [6.767, 6.231, 3.353], [9.598, 7.285, 2.706], [5.89, 11.633, 3.793], [8.076, 4.604, 5.763], [0.865, 1.376, 10.104], [7.288, 9.272, 3.228], [4.096, 10.792, 6.125], [11.002, 5.552, 5.118], [5.495, 8.075, 5.417]], "Si": [[2.215, 7.122, 5.145], [9.18, 1.69, 4.931], [7.239, 8.227, 8.701], [6.586, 4.832, 4.585], [4.889, 6.053, 2.67], [2.593, 0.841, 9.381], [0.777, 5.751, 3.831], [6.096, 1.625, 4.601], [11.349, 7.035, 1.98], [7.571, 8.248, 11.359], [0.881, 8.968, 5.932], [0.447, 8.1, 8.177], [9.247, 1.023, 8.585], [5.37, 5.249, 0.411], [5.539, 9.622, 6.489], [11.414, 5.227, 7.139], [3.996, 1.983, 0.222], [4.32, 0.767, 6.898], [5.846, 9.947, 11.679], [7.501, 10.783, 4.379], [1.952, 2.798, 6.969], [0.192, 9.406, 2.935], [5.939, 3.039, 1.04], [7.362, 0.266, 7.199], [2.329, 9.549, 8.551], [10.319, 10.446, 5.567], [5.76, 2.08, 9.217], [1.023, 1.341, 0.31], [3.516, 9.704, 11.307], [7.629, 3.202, 6.95], [4.208, 11.042, 4.327], [5.779, 10.193, 2.464], [2.261, 10.857, 6.678], [8.559, 9.163, 6.703], [2.899, 2.548, 4.728], [4.751, 3.738, 6.71], [4.024, 7.956, 8.365], [2.666, 4.333, 2.985], [7.362, 2.87, 10.897], [10.046, 10.892, 2.526], [2.47, 10.454, 2.85], [9.483, 4.368, 4.489], [8.335, 6.116, 6.828], [10.555, 0.781, 0.853], [2.801, 11.615, 0.881], [2.133, 3.433, 0.626], [7.045, 7.786, 4.373], [9.665, 2.423, 11.235], [3.554, 6.961, 10.368], [10.167, 7.201, 9.301], [4.147, 7.893, 4.062], [6.293, 5.103, 9.112], [5.177, 10.722, 9.303], [9.288, 4.361, 9.216], [2.65, 5.915, 7.175], [5.408, 6.634, 6.578], [11.037, 5.876, 11.201], [7.607, 5.847, 0.091], [10.111, 7.354, 4.594], [8.715, 8.889, 2.022], [7.002, 3.041, 3.104], [8.426, 5.763, 2.498], [1.406, 5.953, 10.049], [10.481, 2.242, 7.052], [3.474, 3.939, 9.624], [10.864, 0.417, 10.193], [0.453, 3.187, 9.653]]}}, "run_times": ["melt and quenches on learned NEPs in LAMMPS, and an anneal on PET-MAD-S 1.6, 6 runs (100 atoms): 2,141 to 3,274 s each on 4 vCPUs (AMD EPYC, Intel Xeon).", "r²SCAN+rVV10 relaxation in VASP, 6 runs (100 atoms): 414 to 1,191 s each on 16 vCPUs (AMD EPYC, Intel Xeon).", "r²SCAN response to a field in VASP, 2 runs (100 atoms): 1,228 to 1,885 s each on 16 vCPUs (AMD EPYC).", "r²SCAN+rVV10 force constants in VASP, 2 runs (100 atoms): 421 to 854 s each on 16 vCPUs (AMD EPYC).", "r²SCAN+rVV10 elastic constants in VASP, 6 runs (100 atoms): 749 to 1,511 s each on 16 vCPUs (AMD EPYC).", "HSE06 levels in VASP, 4 runs (100 atoms): 91 to 454 s each on 16 vCPUs (AMD EPYC).", "r²SCAN optical spectrum in VASP, 4 runs (100 atoms): 462 to 903 s each on 16 vCPUs (AMD EPYC, Intel Xeon).", "r²SCAN response to a field in VASP, with no result, 2 runs: 62 to 4,190 s each on 16 vCPUs (AMD EPYC)."]}